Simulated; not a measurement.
{"formula": "Tm(OH)2Cl", "space_group": "P2_1/m", "property": "dielectric response", "method": {"name": "r²SCAN perturbation theory for the field, and r²SCAN+rVV10 finite displacements for the vibrations, at 0 K", "program": "our DFT code", "known_error": "In our tests against measurements, in r²SCAN, electronic permittivities of main-group and closed-shell compounds were typically 4% too high (65 crystals), and static ones under 20 were 4% off (85, mostly measured at room temperature); in oxides with 4f in the core, three electronic ones were within 7% and four static ones under 30 were 1 to 22% off, but no tested crystal was molecular or hydrogen-bonded."}, "notes": ["Harmonic stretches of bonds to H lie several per cent above the real ones.", "Any group that turns in the real crystal, and would add to the static permittivity, is held here in one orientation.", "The indices and the reflectance, at normal incidence, hold well below the gap and above the vibrations, and the polarisability is by Clausius and Mossotti's relation. A single permittivity is a mean over directions, and the single index and the reflectance follow from the mean electronic permittivity. The principal indices are listed lowest first, and the birefringence is their spread.", "Tensors have x along a and y in the plane of a and b, and a Born tensor is that of the atom at its site's listed position, with a row for each direction of the field. An element's sites are numbered in the structure's order.", "The listed frequencies are harmonic, at Γ and transverse, with each degenerate set given once. Stability away from Γ wasn't calculated.", "The remaining notes are on the crystal's structure and ground state.", "Tm is calculated as trivalent, with its 4f electrons held in the core, so their moment and levels are left out. Its PAW file is pslibrary's, regenerated with an added f projector that was set by agreement with VASP.", "Tm's empty 4f level may really lie below the conduction band, and narrow the gap.", "The gap in r²SCAN+rVV10 is usually too narrow, unless a real 4f level lies inside it."], "values": {"static_permittivity": 9.29, "electronic_permittivity": 3.31, "ionic_permittivity": 5.98, "refractive_index": 1.82, "principal_refractive_indices": [1.774, 1.842, 1.843], "birefringence": 0.069, "reflectance_below_the_gap": 0.085, "electronic_polarisability_Å3_per_formula_unit": 7.0, "static_permittivity_tensor": [[8.73, 0, 0.45], [0, 11.7, 0], [0.45, 0, 7.45]], "electronic_permittivity_tensor": [[3.19, 0, -0.09], [0, 3.39, 0], [-0.09, 0, 3.36]], "born_charges_e": [{"site": "Tm", "mean": 3.67, "tensor": [[3.59, 0, -0.09], [0, 3.97, 0], [-0.12, 0, 3.45]]}, {"site": "O1", "mean": -1.72, "tensor": [[-1.83, 0, 0.28], [0, -1.69, 0], [0.26, 0, -1.63]]}, {"site": "O2", "mean": -1.72, "tensor": [[-1.73, 0, -0.29], [0, -1.87, 0], [-0.25, 0, -1.55]]}, {"site": "H1", "mean": 0.5, "tensor": [[0.34, 0, 0.04], [0, 0.55, 0], [0.05, 0, 0.61]]}, {"site": "H2", "mean": 0.51, "tensor": [[0.51, 0, -0.1], [0, 0.39, 0], [-0.12, 0, 0.64]]}, {"site": "Cl", "mean": -1.25, "tensor": [[-0.88, 0, 0.17], [0, -1.35, 0], [0.19, 0, -1.51]]}], "infrared_active_frequencies_cm-1": [116, 132, 190, 276, 294, 332, 369, 408, 484, 591, 746, 749, 826, 3672, 3687], "permittivity_that_each_adds": [1.1, 1.52, 1.05, 0.7, 0.56, 0.12, 0.12, 0.1, 0.06, 0.43, 0.0, 0.19, 0.02, 0.0, 0.02], "other_optical_frequencies_cm-1": [107, 108, 148, 158, 166, 209, 327, 332, 384, 399, 438, 457, 624, 745, 758, 850, 3672, 3690], "highest_polar_longitudinal_frequency_cm-1": 3714}, "structure": {"cell": {"a": 6.102, "b": 3.512, "c": 6.523, "beta": 105.54}, "sites": [["Tm", "2e", 0.2183, 0.25, 0.3917], ["O", "2e", 0.0454, 0.25, 0.6603], ["O", "2e", 0.6048, 0.25, 0.408], ["H", "2e", 0.1375, 0.25, 0.8066], ["H", "2e", 0.6255, 0.25, 0.2658], ["Cl", "2e", 0.7281, 0.25, 0.9256]], "relaxed_in": "r²SCAN+rVV10", "starting_structure": "a measured one from the Crystallography Open Database"}, "ground_state": {"method": "r²SCAN+rVV10", "program": "our DFT code", "energy_above_hull_meV_per_atom": 0, "magnetic_order_without_4f_moments": "none"}, "notes_on_the_results": {"notes": ["Light that passes straight through the layers has indices of 1.785 and 1.842, which differ by 0.057.", "For a field straight across the layers the static permittivity is 7.45. Of the 5.98 that the ions add to the mean permittivity, 1.52 comes from the vibration at 132 cm⁻¹ (kinetic energy 84% Cl and 15% Tm), 1.10 from that at 116 cm⁻¹ (82% Cl and 16% Tm) and 1.05 from that at 190 cm⁻¹ (77% Cl and 19% Tm). The polar vibrations' mean frequency, weighted by what each adds and taken over inverse squares, is 166 cm⁻¹.", "The lowest optical vibration's kinetic energy is 91% Tm, and the highest one's 94% H.", "The structure's symmetry forbids piezoelectricity."]}, "run_times": {"this_property": ["Our DFT code, r²SCAN+rVV10 finite-difference Γ-point phonons with their ground state (12 atoms, 72 k-points): 5.2 min on 16 vCPUs (AMD EPYC).", "Our DFT code, r²SCAN DFPT permittivity and Born charges with their ground state (12 atoms, 72 k-points, 288-point k-mesh for the field's response in a reduced basis, 576-point k-mesh for the sum of the electric susceptibility): 53 s on 16 vCPUs (AMD EPYC).", "Together these used 97 vCPU-minutes."]}}